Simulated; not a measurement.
{"formula": "PuRhHg", "space_group": "Cmcm", "property": "Bader charges", "method": {"name": "r²SCAN, with Bader's analysis of the density", "program": "our DFT code", "known_error": "In our tests on over 100 crystals, our DFT code's and VASP's mean charges of an element differed by 0.01 e in the median, and by about 0.3 e at most, in perchlorates, where our DFT code's match a calculation with all the electrons."}, "notes": ["A Bader charge is not an oxidation state: in a salt it's usually smaller, and in an alloy it also counts how the atoms share the space.", "Our own script averages the atoms' charges, and gives any maximum of the density on a bond between two like atoms of a non-metal or metalloid to those atoms.", "Electrons between the atoms, as in an electride, count as an atom's unless the density has a maximum there.", "The values leave out spin–orbit coupling.", "The remaining notes are on the crystal's structure and ground state.", "A partly filled 5f shell has several states in r²SCAN, and a calculation can end in one that is up to 0.1 eV per atom above the lowest, with another gap and another ranking of the magnetic orders. In our tests, r²SCAN's volumes for metals with moments on plutonium ran from 6% too small to 10% too large.", "The ground state's moments on plutonium are the spins alone, without the orbital moments that spin–orbit coupling brings. The real moments on plutonium, and their order, may be quite different, and in many such metals they vanish.", "DFT can miss strong correlation in the 5f bands of plutonium, so the real states at the Fermi level may be quite different.", "r²SCAN can give a metal moments that are too large, or that the real one lacks, and can choose the wrong order."], "caution": "The crystal's structure or ground state is in some doubt; see the notes after the results.", "values": {"mean_charges_e": {"Pu": 1.32, "Rh": -0.95, "Hg": -0.37}, "mean_basin_volumes_Å3": {"Pu": 20.6, "Rh": 19.9, "Hg": 24.9}}, "structure": {"cell": {"a": 3.776, "b": 17.797, "c": 3.897}, "sites": [["Pu", "4c", 0, 0.095, 0.25], ["Rh", "4c", 0, 0.4443, 0.25], ["Hg", "4c", 0, 0.2899, 0.25]], "relaxed_in": "r²SCAN", "starting_structure": "a guess, made by putting other elements into another crystal's structure, and relaxing or resizing it with learned potentials"}, "ground_state": {"method": "r²SCAN", "program": "our DFT code", "energy_above_hull_meV_per_atom": 0, "magnetic_order": "antiferromagnetic", "kind_of_order_is_decided_in_this_method": false}, "notes_on_the_results": {"notes": ["The remaining notes are on the crystal's structure and ground state.", "The magnetic order is undecided, since the lowest states are too close to rank with confidence."]}, "run_times": {"this_property": ["Our DFT code, r²SCAN single point with Bader charges (6 atoms, 720 k-points, spin-polarised): 68 s on 16 vCPUs (Intel Xeon)."]}}